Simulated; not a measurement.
{"formula": "Y3Cu4Ge4", "space_group": "Immm", "property": "surface energy and work function", "of": {"face": "(1 2 1)", "termination": "Cu, with Ge at 0.19 Å beneath it as cut"}, "method": {"name": "r²SCAN on a slab", "program": "dft", "known_error": "In our r²SCAN tests, work functions were 0.2 eV too low on average and up to 0.7 (37 faces of 16 crystals), and five elements' mean surface energies within 21% of measurement; compounds' are untested."}, "notes": ["The surface stress is rough: in our test on one face of a metal, it went from 0.8 to 1.9 N/m with the mesh and the thickness.", "The cut breaks 13.3 Y–Cu (2.99 to 3.38 Å), 10.6 Y–Ge (2.93 to 3.04 Å), 8.0 Cu–Ge (2.53 to 2.61 Å), 2.7 Cu–Cu (2.49 Å) and 1.3 Ge–Ge (2.53 Å) bonds per nm², for the two new faces together.", "The slab is bare and stoichiometric. A learned potential (PET-OMat) chose its cut and starting positions, from which r²SCAN relaxed it. A reconstruction may have been missed, and no other thickness was tried."], "values": {"surface_energy_J_per_m2": 1.27, "work_function_eV": 3.94, "tensile_surface_stress_averaged_over_directions_N_per_m": 1.1, "outer_atoms_move_out_from_slab_middle_A": {"Cu": -0.3}}, "structure": {"cell": {"a": 4.184, "b": 6.628, "c": 13.88}, "sites": [["Y", "2a", 0, 0, 0], ["Y", "4j", 0.5, 0, 0.3693], ["Cu", "8l", 0, 0.3119, 0.3314], ["Ge", "4h", 0, 0.1907, 0.5], ["Ge", "4i", 0, 0, 0.2169]], "relaxed_in": "r²SCAN", "starting_structure": "a calculated one from the Materials Project", "slab": {"atoms": 55, "thickness_A": 12.8, "surface_cell": {"a": 7.97, "b": 9.93, "gamma": 107.7}}}, "ground_state": {"method": "r²SCAN", "program": "dft", "energy_above_hull_meV_per_atom": 0, "magnetic_order": "none"}, "run_times": {"this_property": ["The learned potential PET-OMat, first guess at the structure, which DFT may not use (11 atoms): 10 s on 4 vCPUs (AMD EPYC).", "The learned potential PET-OMat, screening and relaxations of candidate slabs, 3 runs (at most 112 atoms): from 45 s (1 face) to 5.5 min (13 faces) on 16 vCPUs (AMD EPYC), summing to 7.3 min.", "r²SCAN relaxation in a fixed cell (55 atoms, 20 k-points, cell with vacuum, 5 steps): 96 s on 16 vCPUs (AMD EPYC).", "r²SCAN relaxation in a fixed cell (22 atoms, 54 k-points, cell with vacuum, 5 steps): 2.5 min on 4 vCPUs (Intel Xeon Platinum 8375C).", "r²SCAN single point (55 atoms, 42 k-points, cell with vacuum): 2.5 min on 16 vCPUs (AMD EPYC).", "r²SCAN single point, 3 runs: from 87 s (11 atoms, 1,170 k-points) to 2.5 min (22 atoms, 117 k-points, cell with vacuum) on 4 vCPUs, summing to 6.2 min.", "r²SCAN relaxation in a fixed cell, 2 runs (cell with vacuum, 5 steps): 37 s (55 atoms, 18 k-points) and 53 s (44 atoms, 25 k-points) on 16 vCPUs.", "r²SCAN single point, 4 runs: from 55 s (44 atoms, 49 k-points, cell with vacuum) to 2.3 min (11 atoms, 1,116 k-points) on 16 vCPUs (Intel Xeon), summing to 5.1 min.", "Together these used 5.4 vCPU-hours.", "These runs were for 4 cuts of its faces together."]}}